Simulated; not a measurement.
{"formula": "BaPdAuSn2", "space_group": "P4/nmm", "property": "Bader charges", "method": {"name": "r²SCAN, with Bader's analysis of the density", "program": "our DFT code", "known_error": "In our tests on over 100 crystals, our DFT code's and VASP's mean charges of an element differed by 0.01 e in the median, and by about 0.3 e at most, in perchlorates, where our DFT code's match a calculation with all the electrons."}, "notes": ["A Bader charge is not an oxidation state: in a salt it's usually smaller, and in an alloy it also counts how the atoms share the space.", "Our own script averages the atoms' charges, and gives any maximum of the density on a bond between two like atoms of a non-metal or metalloid to those atoms.", "Electrons between the atoms, as in an electride, count as an atom's unless the density has a maximum there.", "The values leave out spin–orbit coupling."], "values": {"mean_charges_e": {"Ba": 1.32, "Pd": -0.74, "Au": -1.08, "Sn": 0.25}, "mean_basin_volumes_Å3": {"Ba": 26.7, "Pd": 23.5, "Au": 28.8, "Sn": 24.3}}, "structure": {"origin_choice": 2, "cell": {"a": 4.817, "c": 10.997}, "sites": [["Ba", "2c", 0.25, 0.25, 0.2434], ["Pd", "2a", 0.75, 0.25, 0], ["Au", "2c", 0.25, 0.25, 0.6383], ["Sn", "2b", 0.75, 0.25, 0.5], ["Sn", "2c", 0.25, 0.25, 0.8922]], "relaxed_in": "r²SCAN", "starting_structure": "a calculated one from the Open Quantum Materials Database"}, "ground_state": {"method": "r²SCAN", "program": "our DFT code", "energy_above_hull_meV_per_atom": 0, "magnetic_order": "none"}, "run_times": {"this_property": ["Our DFT code, r²SCAN single point with Bader charges (10 atoms, 384 k-points): 34 s on 4 vCPUs (AMD EPYC)."]}}